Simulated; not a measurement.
{"formula": "La2RuPt3Al4", "space_group": "P-4m2", "property": "Bader charges", "method": {"name": "r²SCAN, with Bader's analysis of the density", "program": "our DFT code", "known_error": "In our tests on over 100 crystals, our DFT code's and VASP's mean charges of an element differed by 0.01 e in the median, and by about 0.3 e at most, in perchlorates, where our DFT code's match a calculation with all the electrons."}, "notes": ["Sites are numbered by element in the order of the structure's list, and are given only where an element's atoms differ by 0.05 e or more.", "A Bader charge is not an oxidation state: in a salt it's usually smaller, and in an alloy it also counts how the atoms share the space.", "Our own script averages the atoms' charges, and gives any maximum of the density on a bond between two like atoms of a non-metal or metalloid to those atoms.", "Electrons between the atoms, as in an electride, count as an atom's unless the density has a maximum there.", "The values leave out spin–orbit coupling."], "values": {"mean_charges_e": {"La": 1.62, "Ru": -1.71, "Pt": -2.89, "Al": 1.79}, "charges_of_unlike_sites_e": {"Pt1": -2.34, "Pt2": -3.17, "Al1": 1.76, "Al2": 1.76, "Al3": 1.82}, "mean_basin_volumes_Å3": {"La": 21.0, "Ru": 24.5, "Pt": 32.2, "Al": 7.4}}, "structure": {"cell": {"a": 4.354, "c": 10.167}, "sites": [["La", "2g", 0, 0.5, 0.2397], ["Ru", "1a", 0, 0, 0], ["Pt", "1b", 0.5, 0.5, 0], ["Pt", "2g", 0, 0.5, 0.6311], ["Al", "1c", 0.5, 0.5, 0.5], ["Al", "1d", 0, 0, 0.5], ["Al", "2g", 0, 0.5, 0.8806]], "relaxed_in": "r²SCAN", "starting_structure": "a calculated one from the Alexandria database"}, "ground_state": {"method": "r²SCAN", "program": "our DFT code", "energy_above_hull_meV_per_atom": 28, "magnetic_order": "none"}, "run_times": {"this_property": ["Our DFT code, r²SCAN single point with Bader charges (10 atoms, 486 k-points): 53 s on 4 vCPUs (AMD EPYC)."]}}